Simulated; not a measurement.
{"formula": "NaEu2Se3", "space_group": "Immm", "property": "electric field gradients and quadrupole couplings", "method": {"name": "r²SCAN+rVV10", "program": "dft", "known_error": "In our tests on 74 crystals, none a known magnet or with a U, 83 quadrupole couplings lay typically 10% from the measured ones, but small ones can be far off, and in four salts with nearly degenerate d orbitals Fe's Mössbauer splittings were mostly 1.6 to 3 times too large."}, "notes": ["The gradients are for atoms at rest. Vzz is the tensor's principal value of largest size. A coupling is the size of eQVzz/h, for the isotope's tabulated quadrupole moment Q (Stone, IAEA, INDC(NDS)-0833, 2021). A site's number counts its element's sites in the structure's order.", "Spin–orbit coupling is left out, which can move the gradients at and beside Eu. In our tests it moved some heavy elements' by next to nothing, and Bi's in Bi₂Se₃ by over half.", "We haven't compared a gradient at Eu with measurement, so the known error doesn't cover it.", "The gradients are those of the magnetic state, whose order, uneven filling of the orbitals or slight distortion can give a site a gradient or an asymmetry that the structure's symmetry forbids. Where it makes a site's atoms differ, the largest is given. An NQR line leaves out the hyperfine field of that order, which would split it.", "The remaining notes are on the crystal's structure and ground state.", "r²SCAN can make the volume of a compound of divalent Eu 5% too small."], "caution": "Some of these results are doubtful; see the notes after them.", "structure": {"cell": {"a": 4.264, "b": 5.967, "c": 12.725}, "sites": [["Na", "2a", 0, 0, 0], ["Eu", "4i", 0, 0, 0.3355], ["Se", "2d", 0.5, 0, 0.5], ["Se", "4j", 0.5, 0, 0.174]], "relaxed_in": "r²SCAN+rVV10", "starting_structure": "a calculated one, made by putting other elements into a structure from the Materials Project or the Crystallography Open Database and relaxing it with the learned potential PET-OMat"}, "values": {"sites": {"Na": {"Vzz_1e21_V_per_m2": -0.37, "asymmetry": 0.27, "Vzz_axis": "along b (towards a neighbouring Se)", "isotope": "23Na", "quadrupole_coupling_size_MHz": 0.926, "highest_NQR_line_MHz": 0.469}, "Eu": {"Vzz_1e21_V_per_m2": -0.77, "asymmetry": 0.6, "isotope": "151Eu", "quadrupole_coupling_size_MHz": 16.9, "highest_NQR_line_MHz": 4.78}, "Se1": {"Vzz_1e21_V_per_m2": -1.81, "asymmetry": 0.14}, "Se2": {"Vzz_1e21_V_per_m2": 1.98, "asymmetry": 0.05}}}, "ground_state": {"method": "r²SCAN+rVV10", "program": "dft", "energy_above_hull_meV_per_atom": 0, "magnetic_order": "ferromagnetic"}, "notes_on_the_results": {"notes": ["At Eu, Se1 and Se2, a coarser mesh of k-points may change the gradient by up to a quarter, or by 0.04 × 10²¹ V/m² where it is small.", "The remaining notes are on the crystal's structure and ground state.", "r²SCAN puts europium's filled 4f states too high, which often closes a gap, and then makes its magnetic order unreliable. In that functional the crystal's electrons nearly fill whole bands, so the real one may well be a semiconductor.", "r²SCAN+rVV10 can choose the wrong magnetic order in a metal."]}, "run_times": {"this_property": ["r²SCAN+rVV10 single point with electric field gradients, 2 runs (6 atoms, spin-polarised): 81 s (1,125 k-points) and 2.9 min (2,560 k-points) on 16 vCPUs (Intel Xeon)."]}}